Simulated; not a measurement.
{"formula": "Ag6Mo10O33", "space_group": "P-1", "property": "point defect", "of": {"defect": "Nd on Ag's site", "site": ["Ag", "2i", 0.1606, 0.478, 0.2098]}, "method": {"name": "r²SCAN supercell at one k-point, searched from several starting structures in PBEsol, corrected for its size, and set against HSE06's band edges, with the 4f electrons of Nd held in the core, as many as Nd³⁺ has", "program": "VASP 6.6.1, with our DFT code for the band edges and the permittivity, and pydefect 0.10.1 for the correction", "known_error": "This sort of defect wasn't checked systematically, but donors' levels deeper than 0.1 eV were 0.4 eV from measured ones on average, and anion vacancies' 0.6 eV; any level at which the 4f shell of Nd gains or loses an electron is missing, and so is any charge that needs one; formation energies were 0.5 eV off for Schottky and Frenkel pairs, nearly all in halides, and a like calculation of neutral oxygen vacancies was 0.8 eV off."}, "notes": ["Charges from +2 to 0 were calculated, in a supercell of 98 atoms whose images lie 9.5 Å apart. There, at one mean-value k-point, away from Γ, VASP relaxed twelve defect structures with PBEsol, and then, with r²SCAN, the best at each charge that the defect held. A relaxation stops, often at its first step in the second functional, once it is predicted to gain under 4 meV more in the first or 8 meV in the second, and that gain is counted. One that runs out of steps may have up to 50 meV left. The size correction (after Kumagai and Oba) uses a static permittivity of 12 to 30 by axis. Of three sites it is on the one that is lowest at a charge of +2, by 0.35 and 0.43 eV in PBEsol. Its other charges were started only there, and on another site its levels may differ.", "The 4f electrons of Nd are held in the core, so any band edge, level or trapping that they would bring is left out.", "Only the nearest neighbours are listed, so longer bonds may be left out. In such a compound of Mo, HSE06's gap may be too wide as well as too narrow, and the levels' depths err with it. The edges' error also passes into the formation energies of charged states, and of those with a shallow or localised carrier.", "The remaining notes are on the crystal's structure and ground state.", "r²SCAN puts Cu's and Ag's filled d levels too high, so such a compound's gap is typically 0.8 to 1.5 eV too narrow, and can close."], "caution": "Some of these results are doubtful; see the notes after them.", "structure": {"cell": {"a": 7.527, "b": 8.18, "c": 11.269, "alpha": 83.68, "beta": 77.36, "gamma": 74.75}, "sites": [["Ag", "2i", 0.1606, 0.478, 0.2098], ["Ag", "2i", 0.347, 0.0146, 0.2474], ["Ag", "2i", 0.494, 0.4472, 0.7621], ["Mo", "2i", 0.0678, 0.7647, 0.5074], ["Mo", "2i", 0.1505, 0.2041, 0.97], ["Mo", "2i", 0.182, -0.0007, 0.6842], ["Mo", "2i", 0.2904, 0.797, 0.9836], ["Mo", "2i", 0.4348, 0.2281, 0.4922], ["O", "1a", 0, 0, 0], ["O", "2i", 0.0302, 0.0115, 0.3764], ["O", "2i", 0.0373, 0.6201, 0.6264], ["O", "2i", 0.0993, 0.1713, 0.7742], ["O", "2i", 0.1054, 0.6686, 0.0218], ["O", "2i", 0.1787, 0.2122, 0.1181], ["O", "2i", 0.1778, 0.6512, 0.3814], ["O", "2i", 0.1864, 0.1756, 0.5188], ["O", "2i", 0.215, 0.8273, 0.7879], ["O", "2i", 0.2574, 0.3539, 0.8887], ["O", "2i", 0.2937, 0.8242, 0.5303], ["O", "2i", 0.327, 0.8006, 0.1301], ["O", "2i", 0.3484, 0.0065, 0.9208], ["O", "2i", 0.3915, 0.3826, 0.5917], ["O", "2i", 0.4049, 0.3306, 0.3531], ["O", "2i", 0.4432, 0.0148, 0.6216], ["O", "2i", 0.4839, 0.6509, 0.9147]], "relaxed_in": "r²SCAN", "starting_structure": "a calculated one from the Materials Project"}, "values": {"host_band_gap_eV": 3.12, "stable_charges": [2, 1, 0], "further_charges_may_be_stable": true, "transition_levels": [{"charges": "+2/+1", "above_valence_band_eV": 2.12, "below_conduction_band_eV": 0.99, "kind": "electron localised at the defect"}, {"charges": "+1/0", "above_valence_band_eV": null, "below_conduction_band_eV": null}], "formation_energy_with_fermi_level_at_valence_band_top_eV": {"+2": -2.79, "+1": -0.67, "0": null}, "formation_energy_with_fermi_level_in_mid_gap_eV": 0.33, "growth_for_these_energies": {"chemical_potentials_from_elements_at_0_K_eV": {"Nd": -9.02, "Ag": 0.0}, "in_equilibrium_with": ["the phases into which the crystal would decompose, in its place", "elemental Ag", "solid MoO₃ from the Materials Project", "solid Ag₄Mo₅O₁₇ (structure by analogy)", "solid Nd₂Mo₄O₁₅ from the Materials Project"]}, "unpaired_electrons_outside_4f_shells": {"+2": 0, "+1": 1}, "capture_of_a_carrier": {"charge_before": 1, "captures": "hole", "zero_phonon_line_eV": 2.12, "relaxation_energy_eV": 0.65, "mean_phonon_energy_meV": 78, "huang_rhys_factor": null, "classical_barrier_to_nonradiative_capture_eV": 0.85, "emission_peak_if_radiative_eV": 1.48, "emission_width_at_300_K_eV": 0.56}}, "ground_state": {"method": "r²SCAN", "program": "our DFT code", "energy_above_hull_meV_per_atom": 15, "magnetic_order": "none"}, "notes_on_the_results": {"notes": ["Aligned by the mean electrostatic potential, HSE06's valence-band top lies 0.76 eV below r²SCAN's, and its conduction-band bottom 0.36 eV above r²SCAN's, whose gap is 2.00 eV with the supercell's settings. Unless it is said below, a deep level stays put while those edges move, so its depth changes by that edge's shift.", "At the level (+2/+1) the electron is localised on a single Mo (one with 6 O neighbours). Its energy is taken from the orbital that it fills, in the distorted cell with that orbital empty, since r²SCAN would spread it out, and moves with the conduction-band bottom from r²SCAN to HSE06. The level (+1/0) isn't given: a further electron may well be held like the one before it, but this method can't show how deeply. It isn't known whether the defect can turn negative.", "At a charge of +2, it has 8 O at 2.39 to 2.80 Å, where Ag had 6 O at 2.32 to 2.73 Å, and lies 0.3 Å off the site, and one Ag atom has moved 1.9 Å away from the defect's site. At a charge of +1 the defect has the localised electron. 62% of its orbital is on one Mo, with 11% on one O nearby. The Mo's 6 bonds to O, of 1.69 to 2.41 Å, change by between −0.03 and +0.12 Å. Farther out, three Ag at 3.88 to 6.44 Å move most, by 0.20 to 0.24 Å.", "By these energies the crystal can't form from O₂ at 1000 K and 1 bar (−1.10 eV for O), so, of the growths that its competing phases allow, the one that needs the least of that gas is taken, whether or not it is the best. These energies put the crystal 15 meV per atom above its competing phases of other formulas, which is within the functional's error, so it is taken as level with them, which narrows the chemical potentials' range or fixes them.", "At a charge of +1 the defect can capture a hole from the valence-band top, which frees 2.12 eV. The atoms then move, by 5.8 amu^½ Å in mass-weighted distance, and give 0.65 eV to phonons, so the emission peaks at 1.48 eV. Of that relaxation, 0.23 eV is the correction for the cell's size, mostly for the ions' polarisation beyond it. The motion and its forces are only those within the cell. By the forces that set off that motion, the phonons' mean energy is 78 meV, and so the Huang–Rhys factor is 8.3. That makes the band 0.53 eV wide at half its height in the cold, and 0.56 eV at 300 K. The two states' parabolas cross 0.85 eV up, which is the classical barrier to capture without light. Any error in HSE06's gap passes into these energies. Stiff modes rule the phonons' mean energy, and far softer ones the atoms' motion, so that Huang–Rhys factor can't be trusted. This isn't the light of a transition within Nd's own d or f shells, which wasn't calculated. The hole is taken from its band's edge, though by this method it first traps itself in this crystal, by 0.72 eV, which would lower the zero-phonon line by as much. In our tests in GaN, this method's emission peaks were 0.15 to 0.9 eV too low.", "By this method an electron also traps itself in the perfect crystal, by 0.36 eV, so no more than the rest of its depth binds it to the defect.", "These numbers aren't settled, and are only for information. With the Fermi level at the valence-band top, the formation energy came out at 2.31 eV or less at a charge of 0. A bound isn't a run's energy, but that of the next charge with a weakly bound carrier added.", "With the Fermi level less than 1.40 eV above the valence-band top its energy is below zero, so it would form until it had pushed the Fermi level back."]}, "run_times": {"this_property": ["Our DFT code, r²SCAN single point (49 atoms, 18 k-points): 11 s on 16 vCPUs (AMD EPYC).", "Our DFT code, HSE06 single point with band energies (49 atoms, 18 k-points, bands at 4 k-points): 8.1 min on 32 vCPUs (AMD EPYC).", "Our DFT code, r²SCAN single point with band energies (49 atoms, 32 k-points, bands at 4 k-points): 18 s on 16 vCPUs (AMD EPYC).", "Our DFT code, r²SCAN DFPT Γ-point phonons, permittivity and Born charges with their ground state (49 atoms, 32 k-points, further k-points of its own for the field's response): 8.8 min on 16 vCPUs (AMD EPYC).", "Our DFT code, r²SCAN DFPT Γ-point phonons with their ground state (49 atoms, 96 k-points): 34 min on 16 vCPUs (AMD EPYC).", "pydefect, finite-size charge corrections, 17 runs: 2 to 9 s each on 4 vCPUs (Intel Xeon), summing to 72 s.", "Its runs, timed or not, include those on the perfect crystal, and any on an element, but not those behind its hull of competing phases."]}}